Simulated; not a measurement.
{"formula": "Ti3Se2S4", "space_group": "P3m1", "property": "Bader charges", "method": {"name": "r²SCAN+rVV10, with Bader's analysis of the density", "program": "our DFT code", "known_error": "In our tests on over 100 crystals, our DFT code's and VASP's mean charges of an element differed by 0.01 e in the median, and by about 0.3 e at most, in perchlorates, where our DFT code's match a calculation with all the electrons."}, "notes": ["Sites are numbered by element in the order of the structure's list, and are given only where an element's atoms differ by 0.05 e or more.", "A Bader charge is not an oxidation state: in a salt it's usually smaller, and in an alloy it also counts how the atoms share the space.", "Our own script averages the atoms' charges, and gives any maximum of the density on a bond between two like atoms of a non-metal or metalloid to those atoms.", "Electrons between the atoms, as in an electride, count as an atom's unless the density has a maximum there."], "structure": {"cell": {"a": 3.452, "c": 17.617}, "sites": [["Ti", "1a", 0, 0, 0], ["Ti", "1a", 0, 0, 0.3212], ["Ti", "1a", 0, 0, 0.6595], ["Se", "1b", "1/3", "2/3", 0.412], ["Se", "1b", "1/3", "2/3", 0.7502], ["S", "1b", "1/3", "2/3", 0.079], ["S", "1c", "2/3", "1/3", 0.2451], ["S", "1c", "2/3", "1/3", 0.5831], ["S", "1c", "2/3", "1/3", 0.9211]], "relaxed_in": "r²SCAN+rVV10", "starting_structure": "a calculated one from the Materials Project"}, "values": {"mean_charges_e": {"Ti": 1.8, "Se": -0.8, "S": -0.95}, "charges_of_unlike_sites_e": {"Ti1": 1.86, "Ti2": 1.77, "Ti3": 1.77}, "mean_basin_volumes_Å3": {"Ti": 8.9, "Se": 27.4, "S": 25.1}}, "ground_state": {"method": "r²SCAN+rVV10", "program": "our DFT code", "energy_above_hull_meV_per_atom": 2, "magnetic_order": "none"}, "run_times": {"this_property": ["Our DFT code, r²SCAN+rVV10 single point with Bader charges (9 atoms, 576 k-points): 46 s on 4 vCPUs (AMD EPYC)."]}}